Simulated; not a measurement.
{"material": "amorphous SiO₂/largely crystalline HfO₂ with an oxide layer of 75% Zr and 25% Mg", "family": "dipole layers between amorphous silica and largely crystalline hafnia", "design": {"dopant": "Mg", "codopant": "Zr", "share": 75}, "added_cations_1e14_per_cm2": {"Mg": 1.81, "Zr": 5.44}, "method": "Learned potentials made this structure. NEP89 quenched the two films, and PET-MAD relaxed them, and then, with every mass set to 25 u, melted the middle of the stack at 5000 K, held it at 3200 K for 4.5 ps, cooled it to 1400 K in 9 ps and then to 100 K, and relaxed it. r²SCAN at 500 eV (PAW, Γ point, dipole correction) then relaxed it for up to 12 steps, towards 0.12 eV/Å. Atoms tagged 0 stayed where the potentials put them, and those tagged 2 moved as one body. The undoped stacks' and crystalline oxides' values were calculated beforehand in the DFT code, with the same PAW files. A threshold shift is the vacuum step of a blank, which is the same stack with a layer of HfO₂, less this stack's.", "check_against_measurements": "This method missed its check: for six elements, differences between mean shifts were 0.32 V off, where 0.25 was allowed and predicting no change gives 0.44. That supports a large change's direction, and not its size. The other quantities are unchecked. No measured shift was compared for Zr.", "limits": "There is no silicon channel, gate metal or fixed charge, and the layer was put at the interface by hand. The potentials have no explicit long-range electrostatics. PET-MAD's energies favour large dipoles more than r²SCAN's do, so it probably exaggerates differences between layers. The slab's free faces can set its gap. The melt's height is fixed by an assumed volume for each oxide, which the added thickness mostly repeats.", "note": "This is one small glass. Its step scatters from glass to glass by 0.6 to 1.2 V, depending on the layer, so only the mean of many is a prediction. A state's shares are as the DFT code divides it among the atoms, and another division would give other shares.", "zero_of_the_shifts": "The blank only adds HfO₂ to HfO₂, which should shift nothing, yet its vacuum step lies 0.26 ± 0.05 V from that of the stack with no layer, for an unknown cause. So the zero of these shifts is unsure by about that much, and those from the blank were mostly more negative than the measured ones. This layer's mean shift is negative from the blank and positive from the stack with no layer, so the calculation doesn't show which way it moves a threshold.", "threshold_shift_of_all_cells_V": {"mean": -0.092, "standard_error": 0.061, "cells": 128, "mean_from_the_stack_with_no_layer": 0.173}, "r2SCAN": {"vacuum_step_hafnia_less_silica_eV": -2.396, "slab_gap_eV": 3.448, "highest_filled_state_shares": {"O": 0.94, "Si": 0.04, "Hf": 0.0, "Zr": 0.01, "Mg": 0.01}, "lowest_empty_state_shares": {"O": 0.4, "Si": 0.0, "Hf": 0.29, "Zr": 0.3, "Mg": 0.0}, "threshold_shift_V": 0.397, "largest_force_left_eV_per_angstrom": 0.102, "dopants": {"Mg": {"effective_coordination_number": 4.38, "oxygen_bond_angstrom": 2.015, "share_of_its_oxygens_on_Si": 0.4, "share_of_its_oxygens_on_Hf": 0.5}, "Zr": {"effective_coordination_number": 4.88, "oxygen_bond_angstrom": 2.056, "share_of_its_oxygens_on_Si": 0.4, "share_of_its_oxygens_on_Hf": 0.52}}, "Si_O_Si_bridges": 42, "oxygens_on_one_Si": 12, "O_O_bonds": 0}, "HSE06_on_that_structure": {"vacuum_step_hafnia_less_silica_eV": -2.586, "slab_gap_eV": 4.524}, "structure_from_the_learned_potentials": {"cell_angstrom": [10.5, 10.5, 29.0], "elements": "O O O O Si O O Si O O O Si O O Si O O Si O O O O O O O O O O Si O Si O Si O O Si O Si O O O O Si O Si O O Si O O Si Si Si O O Si O O O O O Si Si O Si Si O Si Si Si O O O O O O O O O O O Hf Hf O Hf Hf O O O O O O O O O O O O O Hf O Hf O Hf O O O Hf O O O O Hf O O O O O Hf O Hf O Hf Hf Hf Hf Hf Hf Hf Hf O O O Hf Hf O O Hf O O O Hf O Hf Zr Zr Zr Mg Zr O O O O O O Mg Zr Zr O O O O O O O O", "tags": "1011110101001111001100110100100110001000100101010101011100000001010010011121111122212121112221212222221212111222111122121121111121221222222211121111111111111111111111", "positions_angstrom": [[9.338, 3.58, 9.867], [8.316, 8.392, 5.537], [4.852, 3.072, 11.598], [9.047, 1.092, 10.702], [10.037, 2.375, 10.671], [8.241, 6.68, 12.473], [6.318, 6.711, 5.359], [3.73, 1.899, 11.795], [1.421, 1.264, 5.613], [6.446, 0.771, 10.247], [6.534, 1.057, 6.038], [5.37, 5.598, 6.05], [4.758, 9.252, 10.31], [4.35, 4.926, 9.593], [7.786, 0.076, 10.824], [0.263, 5.749, 12.14], [9.181, 1.003, 5.679], [1.27, 0.757, 8.91], [7.548, 10.23, 12.371], [3.806, 0.791, 13.012], [0.269, 9.429, 5.813], [5.67, 9.144, 5.845], [6.184, 6.132, 14.259], [3.416, 7.293, 9.477], [2.613, 5.385, 7.654], [6.022, 5.374, 11.643], [7.86, 4.992, 8.215], [8.038, 2.604, 7.395], [4.646, 4.642, 11.169], [3.978, 0.631, 5.813], [2.709, 4.539, 6.269], [9.205, 6.221, 10.08], [3.834, 8.072, 10.905], [3.137, 3.019, 6.567], [5.168, 0.045, 8.111], [8.206, 8.943, 8.438], [1.106, 9.913, 9.793], [0.126, 0.5, 6.196], [1.202, 4.577, 5.677], [2.591, 0.856, 7.983], [0.928, 1.995, 9.915], [9.595, 8.329, 7.859], [6.825, 8.054, 6.12], [3.378, 5.14, 12.084], [2.78, 1.459, 6.482], [3.82, 1.13, 10.341], [8.992, 4.563, 5.875], [7.014, 5.685, 12.877], [10.44, 6.802, 5.885], [2.352, 2.65, 12.201], [10.389, 5.257, 6.358], [0.983, 9.241, 11.27], [3.793, 6.082, 8.494], [10.24, 8.222, 11.419], [10.262, 2.974, 12.17], [8.106, 10.244, 13.876], [3.939, 5.173, 5.382], [8.042, 10.459, 7.872], [7.034, 8.044, 7.749], [0.086, 0.824, 7.808], [4.993, 6.322, 7.451], [9.786, 8.22, 6.244], [7.77, 4.099, 6.865], [8.076, 9.169, 10.022], [9.235, 4.966, 9.084], [5.018, 0.2, 9.719], [6.305, 4.276, 6.207], [5.329, 0.082, 6.488], [9.613, 6.732, 11.566], [7.97, 1.132, 6.76], [10.423, 5.112, 7.992], [2.38, 8.494, 11.527], [4.632, 3.737, 19.955], [9.823, 3.588, 19.99], [5.878, 7.054, 23.587], [10.25, 7.074, 19.942], [1.862, 3.484, 19.52], [7.697, 9.026, 18.763], [7.298, 5.526, 17.594], [9.195, 9.055, 14.068], [8.64, 1.803, 21.825], [1.92, 8.8, 23.213], [4.506, 0.051, 22.114], [1.717, 8.877, 15.264], [9.754, 3.553, 22.114], [6.053, 5.323, 19.451], [5.918, 5.297, 21.631], [10.402, 6.554, 15.639], [1.901, 5.604, 17.966], [7.78, 7.782, 16.459], [8.319, 7.049, 23.64], [3.068, 0.05, 23.638], [3.391, 5.301, 21.826], [2.38, 3.446, 16.623], [0.627, 7.052, 23.586], [7.324, 6.852, 19.807], [5.878, 3.55, 23.589], [0.67, 8.799, 21.628], [3.068, 3.55, 23.641], [1.919, 5.3, 23.213], [8.319, 0.05, 23.638], [7.172, 8.799, 23.215], [10.259, 8.303, 17.781], [1.92, 1.798, 23.214], [2.463, 8.517, 18.464], [0.668, 5.301, 21.627], [10.175, 0.036, 19.986], [0.747, 8.894, 19.375], [1.722, 0.648, 18.413], [3.391, 1.802, 21.825], [8.642, 8.8, 21.824], [8.639, 5.301, 21.823], [8.61, 7.123, 18.272], [8.907, 1.178, 14.142], [9.755, 5.27, 18.007], [9.198, 10.218, 16.522], [8.319, 3.552, 23.641], [5.918, 1.792, 21.632], [1.219, 5.137, 15.906], [0.668, 1.792, 21.629], [3.374, 4.148, 18.272], [5.006, 10.477, 19.926], [7.171, 1.799, 23.216], [5.903, 8.623, 19.561], [2.626, 1.442, 16.872], [0.603, 5.154, 19.505], [0.512, 1.846, 19.504], [8.544, 3.653, 17.846], [4.505, 3.552, 22.118], [5.666, 1.843, 19.318], [3.068, 7.05, 23.639], [5.919, 8.798, 21.631], [10.023, 2.25, 17.831], [9.756, 0.051, 22.112], [7.171, 5.3, 23.216], [3.391, 8.8, 21.824], [0.628, 3.552, 23.583], [4.506, 7.052, 22.115], [5.878, 0.052, 23.587], [0.627, 0.051, 23.586], [4.195, 2.219, 17.963], [7.304, 9.933, 16.899], [4.772, 6.991, 19.993], [9.756, 7.051, 22.112], [2.208, 0.05, 13.971], [6.029, 6.66, 16.249], [9.083, 3.16, 13.889], [9.846, 1.438, 16.041], [10.206, 8.503, 15.648], [7.655, 4.247, 13.257], [0.368, 3.895, 14.564], [4.163, 7.197, 15.575], [6.897, 10.129, 14.95], [3.633, 10.493, 15.961], [1.271, 1.202, 15.323], [4.026, 6.428, 13.628], [1.564, 4.392, 12.787], [3.376, 8.637, 16.703], [5.4, 8.52, 17.472], [8.567, 3.168, 15.934], [4.846, 5.428, 17.727], [0.935, 10.317, 12.502], [4.567, 7.511, 12.177], [2.413, 5.468, 14.425], [7.049, 3.458, 19.214], [6.804, 1.087, 17.912]]}, "structure_after_r2SCAN": {"cell_angstrom": [10.5, 10.5, 29.0], "elements": "O O O O Si O O Si O O O Si O O Si O O Si O O O O O O O O O O Si O Si O Si O O Si O Si O O O O Si O Si O O Si O O Si Si Si O O Si O O O O O Si Si O Si Si O Si Si Si O O O O O O O O O O O Hf Hf O Hf Hf O O O O O O O O O O O O O Hf O Hf O Hf O O O Hf O O O O Hf O O O O O Hf O Hf O Hf Hf Hf Hf Hf Hf Hf Hf O O O Hf Hf O O Hf O O O Hf O Hf Zr Zr Zr Mg Zr O O O O O O Mg Zr Zr O O O O O O O O", "tags": "1011110101001111001100110100100110001000100101010101011100000001010010011121111122212121112221212222221212111222111122121121111121221222222211121111111111111111111111", "positions_angstrom": [[9.34, 3.583, 9.874], [8.316, 8.392, 5.537], [5.05, 3.037, 11.465], [9.122, 1.101, 10.684], [10.096, 2.392, 10.629], [8.458, 6.569, 12.453], [6.318, 6.711, 5.359], [3.941, 1.87, 11.722], [1.421, 1.264, 5.613], [6.527, 0.745, 10.231], [6.534, 1.057, 6.038], [5.37, 5.598, 6.05], [4.926, 9.175, 10.268], [4.404, 4.901, 9.528], [7.876, 0.068, 10.792], [0.468, 5.683, 12.065], [9.181, 1.003, 5.679], [1.27, 0.757, 8.91], [7.668, 10.194, 12.331], [4.143, 0.752, 12.903], [0.269, 9.429, 5.813], [5.67, 9.144, 5.845], [6.442, 5.947, 14.119], [3.41, 7.255, 9.548], [2.613, 5.385, 7.654], [6.185, 5.371, 11.491], [7.86, 4.992, 8.215], [8.038, 2.604, 7.395], [4.801, 4.605, 11.068], [3.978, 0.631, 5.813], [2.709, 4.539, 6.269], [9.286, 6.229, 10.059], [3.958, 8.065, 10.912], [3.137, 3.019, 6.567], [5.168, 0.045, 8.111], [8.206, 8.943, 8.438], [1.157, 9.898, 9.769], [0.126, 0.5, 6.196], [1.202, 4.577, 5.677], [2.591, 0.856, 7.983], [0.983, 2.017, 9.88], [9.595, 8.329, 7.859], [6.825, 8.054, 6.12], [3.566, 5.058, 12.039], [2.78, 1.459, 6.482], [3.909, 1.069, 10.299], [8.992, 4.563, 5.875], [7.225, 5.543, 12.717], [10.44, 6.802, 5.885], [2.559, 2.562, 12.167], [10.389, 5.257, 6.358], [1.097, 9.275, 11.255], [3.793, 6.082, 8.494], [10.464, 8.145, 11.379], [10.446, 2.965, 12.104], [8.384, 10.142, 13.758], [3.939, 5.173, 5.382], [8.042, 10.459, 7.872], [7.034, 8.044, 7.749], [0.086, 0.824, 7.808], [4.993, 6.322, 7.451], [9.786, 8.22, 6.244], [7.77, 4.099, 6.865], [8.166, 9.154, 10.025], [9.235, 4.966, 9.084], [5.112, 0.152, 9.703], [6.305, 4.276, 6.207], [5.329, 0.082, 6.488], [9.808, 6.667, 11.522], [7.97, 1.132, 6.76], [10.423, 5.112, 7.992], [2.595, 8.728, 11.604], [5.097, 3.568, 19.695], [10.32, 3.402, 19.73], [6.398, 6.876, 23.324], [10.706, 6.877, 19.68], [2.361, 3.319, 19.264], [8.19, 8.855, 18.562], [7.799, 5.341, 17.39], [9.458, 8.932, 13.877], [9.161, 1.625, 21.561], [2.441, 8.622, 22.95], [5.027, -0.127, 21.851], [2.093, 8.67, 15.044], [10.275, 3.375, 21.851], [6.539, 5.154, 19.212], [6.439, 5.12, 21.368], [10.668, 6.395, 15.422], [2.39, 5.464, 17.761], [8.208, 7.643, 16.264], [8.84, 6.871, 23.376], [3.588, -0.128, 23.374], [3.912, 5.123, 21.562], [2.83, 3.306, 16.364], [1.148, 6.875, 23.322], [7.807, 6.685, 19.557], [6.398, 3.372, 23.326], [1.19, 8.621, 21.365], [3.589, 3.372, 23.378], [2.44, 5.122, 22.95], [8.84, -0.128, 23.374], [7.693, 8.622, 22.951], [10.729, 8.123, 17.512], [2.441, 1.62, 22.95], [2.932, 8.376, 18.313], [1.189, 5.123, 21.364], [10.693, -0.121, 19.718], [1.191, 8.701, 19.122], [2.258, 0.543, 18.088], [3.912, 1.624, 21.562], [9.163, 8.622, 21.561], [9.16, 5.124, 21.56], [9.086, 6.932, 18.008], [9.209, 1.067, 13.978], [10.289, 5.032, 17.703], [9.684, 10.092, 16.301], [8.839, 3.374, 23.378], [6.439, 1.614, 21.368], [1.436, 4.949, 15.839], [1.188, 1.614, 21.366], [3.852, 3.974, 17.987], [5.513, 10.318, 19.666], [7.691, 1.621, 22.952], [6.378, 8.446, 19.305], [3.153, 1.301, 16.53], [1.095, 4.971, 19.258], [1.033, 1.676, 19.198], [8.975, 3.438, 17.674], [5.026, 3.374, 21.854], [6.142, 1.697, 19.073], [3.589, 6.872, 23.376], [6.44, 8.62, 21.368], [10.541, 2.127, 17.532], [10.277, -0.126, 21.849], [7.692, 5.122, 22.952], [3.912, 8.623, 21.561], [1.148, 3.374, 23.32], [5.027, 6.874, 21.851], [6.399, -0.126, 23.324], [1.148, -0.127, 23.322], [4.728, 2.072, 17.654], [7.818, 9.83, 16.76], [5.252, 6.808, 19.748], [10.277, 6.873, 21.849], [2.572, -0.202, 13.688], [6.435, 6.523, 16.073], [9.24, 3.055, 13.788], [10.362, 1.304, 15.746], [10.57, 8.34, 15.384], [7.806, 4.061, 13.007], [0.588, 3.685, 14.504], [4.532, 7.008, 15.46], [7.23, 10.016, 14.883], [4.097, 10.273, 15.702], [1.743, 0.992, 15.073], [4.233, 6.272, 13.584], [1.744, 4.29, 12.727], [3.763, 8.48, 16.501], [5.832, 8.363, 17.272], [8.8, 3.001, 15.79], [5.34, 5.248, 17.478], [1.011, 10.361, 12.464], [4.65, 7.479, 12.192], [2.594, 5.354, 14.354], [7.529, 3.311, 19.084], [7.415, 1.027, 17.751]]}, "run_times": ["melt and quench of 2 cells with the learned potential PET-MAD, 64 runs (166 atoms): 2,265 to 5,915 s each on 4 vCPUs (AMD EPYC, Intel Xeon).", "r²SCAN relaxation, 128 runs (166 atoms): 116 to 1,186 s each on 16 vCPUs (AMD EPYC, Intel Xeon).", "HSE06 single point, 4 runs (166 atoms): 663 to 795 s each on 16 vCPUs (AMD EPYC, Intel Xeon)."]}